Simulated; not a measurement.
{"formula": "InAs", "space_group": "F-43m", "property": "point defect", "of": {"defect": "interstitial H"}, "method": {"name": "r²SCAN+rVV10 supercell at one k-point, searched from several starting structures in PBEsol, corrected for its size, and set against HSE06's band edges, with the energies of the states that are stable or nearly so from a larger supercell of 128 atoms", "program": "VASP 6.6.1, with our DFT code for the band edges and the permittivity, and pydefect 0.10.1 for the correction", "known_error": "Hydrogen's levels were 0.07 eV from measured ones on average in eight semiconductors; formation energies were 0.5 eV off for Schottky and Frenkel pairs, nearly all in halides, and a like calculation of neutral oxygen vacancies was 0.8 eV off; those tests had no larger supercell."}, "notes": ["H₂ is taken as no richer than at 1000 K and 1 bar, and all else is at 0 K."], "caution": "Some of these results are doubtful; see the notes after them.", "structure": {"cell": {"a": 6.082}, "sites": [["In", "4a", 0, 0, 0], ["As", "4c", 0.25, 0.25, 0.25]], "relaxed_in": "r²SCAN+rVV10", "starting_structure": "a measured one from the Crystallography Open Database"}, "values": {"host_band_gap_eV": 0.43, "stable_charges": [1, 0], "transition_levels": [{"charges": "+1/0", "above_valence_band_eV": 0.42, "below_conduction_band_eV": 0.0, "kind": "shallow donor"}], "formation_energy_with_fermi_level_at_valence_band_top_eV": {"+1": 1.21, "0": 1.63}, "formation_energy_with_fermi_level_in_mid_gap_eV": 1.42, "growth_for_these_energies": {"favours_the_defect": "most", "chemical_potentials_from_elements_at_0_K_eV": {"H": -0.71}, "in_equilibrium_with": ["H₂ gas at 1000 K and 1 bar"]}}, "ground_state": {"method": "r²SCAN+rVV10", "program": "our DFT code", "energy_above_hull_meV_per_atom": 0, "magnetic_order": "none"}, "notes_on_the_results": {"notes": ["Charges from +1 to −1 were calculated, in a supercell of 54 atoms whose images lie 12.9 Å apart. There, at one mean-value k-point, away from Γ, VASP relaxed twelve defect structures with PBEsol, and then, with r²SCAN+rVV10, the best at each charge that the defect held. A relaxation stops, often at its first step in the second functional, once it is predicted to gain under 4 meV more in the first or 8 meV in the second, and that gain is counted. One that runs out of steps may have up to 50 meV left. The size correction (after Kumagai and Oba) uses a static permittivity of 14.9, from our DFT code's perturbation theory with r²SCAN. That functional gives this crystal a direct gap of only 0.15 eV, so the permittivity is a rough one, from a coarse k-mesh that avoids the points of high symmetry.", "Aligned by the mean electrostatic potential, HSE06's valence-band top lies 0.14 eV below r²SCAN+rVV10's, and its conduction-band bottom 0.16 eV above r²SCAN+rVV10's, whose gap is 0.13 eV with the supercell's settings. Unless it is said below, a deep level stays put while those edges move, so its depth changes by that edge's shift.", "With r²SCAN+rVV10, VASP also relaxed the states that are stable or nearly so in a larger supercell, of 128 atoms whose images lie 17.2 Å apart, and corrected them likewise. That changed their energies by +0.03 eV at +1. The results include those changes, while the structures and any other state's energy are the first cell's. Counting from the valence-band top, the first cell alone gave (+1/0) shallow, under 0.01 eV from the conduction-band bottom by a hydrogen-like model.", "The level (+1/0) is shallow: no deeper state of its electron was found by a search that began in PBEsol, and a hydrogen-like model with a calculated band mass of 0.046 free-electron masses binds it by under 0.01 eV.", "At a charge of +1, it has 1 As at 1.53 Å.", "With the Fermi level at the valence-band top, the formation energy is 2.90 eV at a charge of −1. By these runs that charge is never stable, and in a larger cell the defect may not keep it.", "With so narrow a gap in r²SCAN the bands are far from parabolic, so the band mass is rough, and so is a shallow level's depth. Only the nearest neighbours are listed, so longer bonds may be left out.", "The remaining notes are on the crystal's structure and ground state.", "In r²SCAN+rVV10, a gap as narrow as this crystal's is often half the real one, or less."]}, "run_times": {"this_property": ["Our DFT code, r²SCAN single point, 2 runs (2 atoms): 2 s (6×6×6 k-mesh) and 6 s (9×9×9 k-mesh) on 4 vCPUs (AMD EPYC 9R45).", "Our DFT code, r²SCAN single point with band energies, 4 runs (2 atoms, 7×7×7 k-mesh): from 3 s (bands at 2 k-points) to 5 s (bands at 4 k-points) on 4 vCPUs, summing to 16 s.", "Our DFT code, HSE06 single point with band energies, 2 runs (2 atoms, 7×7×7 k-mesh): 5 s (bands at 1 k-point) and 17 s (bands at 2 k-points) on 16 vCPUs (AMD EPYC).", "Our DFT code, r²SCAN DFPT permittivity and Born charges with their ground state (2 atoms, 5×5×5 k-mesh): 16 s on 4 vCPUs (Intel Xeon Platinum 8488C).", "Our DFT code, r²SCAN DFPT Γ-point phonons with their ground state (2 atoms, 5×5×5 k-mesh): 31 s on 4 vCPUs (Intel Xeon Platinum 8259CL).", "pydefect, finite-size charge corrections, 15 runs: 2 to 3 s each on 4 vCPUs (AMD EPYC), summing to 33 s.", "Its runs, timed or not, include those on the perfect crystal, and any on an element, but not those behind its hull of competing phases."]}}